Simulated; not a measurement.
{"material": "amorphous SiO₂/largely crystalline HfO₂ with an oxide layer of 50% Ba and 50% La, at 3.6×10¹⁴ cations/cm²", "family": "thinner and thicker dipole layers between amorphous silica and largely crystalline hafnia", "design": {"dopant": "La", "codopant": "Ba", "share": 50, "cations": 4}, "added_cations_1e14_per_cm2": {"Ba": 1.81, "La": 1.81}, "method": "Learned potentials made this structure. NEP89 quenched the two films, and PET-MAD relaxed them, and then, with every mass set to 25 u, melted the middle of the stack at 5000 K, held it at 3200 K for 4.5 ps, cooled it to 1400 K in 9 ps and then to 100 K, and relaxed it. r²SCAN at 500 eV (PAW, Γ point, dipole correction) then relaxed it for up to 12 steps, towards 0.12 eV/Å. Atoms tagged 0 stayed where the potentials put them, and those tagged 2 moved as one body. The undoped stacks' and crystalline oxides' values were calculated beforehand in the DFT code, with the same PAW files. A threshold shift is the vacuum step of a blank, which is the same stack with a layer of HfO₂, less this stack's. The blank's layer has as many cations as this one. What HSE06 adds to the blank is taken from a blank with eight. No cell was tested for whether bonds still join the silica to the hafnia.", "check_against_measurements": "At this dose the method failed its check. With La, Al and Y, mean shifts from the blank were 0.165 V off, where predicting no shift gives 0.166, though the three came out in the measured order. From the stack with no layer, which wasn't the check's zero, they were 0.05 V off. The measured values were interpolated or scaled from other doses, and the other elements and quantities are unchecked at this one. No measured shift was compared for Ba. Measured with La alone, in other stacks: −55 mV for each 10¹⁴/cm² (Suarez-Segovia et al., IEEE Electron Device Letters), and −0.35 V from a cap of unknown dose (Sato et al., VLSI Symposium 2008).", "limits": "There is no silicon channel, gate metal or fixed charge, and the layer was put at the interface by hand. The potentials have no explicit long-range electrostatics. PET-MAD's energies favour large dipoles more than r²SCAN's do, so it probably exaggerates differences between layers. The slab's free faces can set its gap. The melt's height is fixed by an assumed volume for each oxide, which the added thickness mostly repeats.", "note": "This is one small glass. Its step scatters from glass to glass by 0.6 to 1.2 V, depending on the layer, so only the mean of many is a prediction. A state's shares are as the DFT code divides it among the atoms, and another division would give other shares.", "zero_of_the_shifts": "The blank only adds HfO₂ to HfO₂, which should shift nothing, yet its vacuum step lies 0.21 ± 0.05 V from that of the stack with no layer, for an unknown cause. So the zero of these shifts is unsure by about that much, and those from the blank were mostly more negative than the measured ones.", "threshold_shift_of_all_cells_V": {"mean": -0.642, "standard_error": 0.069, "cells": 128, "mean_from_the_stack_with_no_layer": -0.429}, "r2SCAN": {"vacuum_step_hafnia_less_silica_eV": -2.179, "slab_gap_eV": 2.704, "highest_filled_state_shares": {"O": 0.9, "Si": 0.04, "Hf": 0.0, "Ba": 0.05, "La": 0.0}, "lowest_empty_state_shares": {"O": 0.4, "Si": 0.0, "Hf": 0.59, "Ba": 0.0, "La": 0.0}, "threshold_shift_V": 1.486, "largest_force_left_eV_per_angstrom": 0.113, "dopants": {"Ba": {"effective_coordination_number": 4.44, "oxygen_bond_angstrom": 2.622, "share_of_its_oxygens_on_Si": 0.83, "share_of_its_oxygens_on_Hf": 0.25}, "La": {"effective_coordination_number": 4.38, "oxygen_bond_angstrom": 2.361, "share_of_its_oxygens_on_Si": 0.5, "share_of_its_oxygens_on_Hf": 0.6}}, "Si_O_Si_bridges": 43, "oxygens_on_one_Si": 10, "O_O_bonds": 0}, "structure_from_the_learned_potentials": {"cell_angstrom": [10.5, 10.5, 28.0], "elements": "O Si O O Si O O O O O O O Si Si O O Si Si O O Si O O O O O O Si Si O Si Si O Si Si Si O Si O O O Si Si O O O O O Si Si O O Si Si O O O O O O Si O O O O Si O O O O Si O O O O Hf O O Hf O O O O O O O Hf O O O O O O Hf O O O O Hf O O O Hf Hf O O Hf Hf O O O O O O O O Hf O Hf O Hf Hf O Hf O Hf O Hf O Hf Hf O Hf O O Hf O Hf Hf O O Hf O Hf O O O O Ba Ba La O La", "tags": "111010100010011100000100100111111011000101011111000100100001010010110010122222112211112221212122112212111122211111121222122221212111212122211211111111111", "positions_angstrom": [[2.019, 4.814, 10.331], [2.074, 7.835, 11.894], [9.82, 2.448, 17.125], [10.174, 3.996, 5.218], [7.858, 4.371, 15.295], [6.128, 1.006, 5.696], [5.768, 1.655, 10.241], [4.032, 7.667, 8.319], [0.287, 7.834, 7.534], [8.171, 8.088, 7.883], [7.801, 10.448, 14.399], [9.475, 1.37, 5.609], [5.433, 10.312, 6.59], [3.359, 4.264, 9.574], [9.761, 8.574, 9.884], [9.685, 10.37, 11.961], [9.619, 8.668, 8.284], [2.504, 10.096, 6.852], [2.319, 4.42, 5.596], [2.261, 8.677, 6.05], [0.765, 8.012, 5.989], [7.252, 4.327, 10.69], [1.303, 0.606, 6.479], [10.314, 9.224, 5.379], [6.833, 7.254, 9.896], [5.412, 8.695, 6.273], [7.575, 3.194, 5.52], [10.102, 5.485, 13.918], [4.415, 9.728, 11.732], [4.655, 5.096, 10.107], [6.707, 7.589, 11.454], [4.62, 2.204, 11.177], [10.129, 4.165, 9.871], [4.936, 7.294, 7.015], [5.86, 4.782, 11.176], [0.688, 4.261, 11.13], [6.409, 2.52, 7.822], [6.594, 1.3, 8.883], [6.242, 6.45, 7.462], [0.788, 2.798, 11.803], [8.523, 5.543, 8.442], [9.653, 8.862, 11.466], [10.264, 0.127, 6.263], [8.046, 1.111, 9.456], [0.082, 5.231, 12.358], [2.998, 9.194, 12.374], [6.024, 6.219, 12.109], [5.767, 8.825, 12.114], [9.132, 2.937, 5.926], [0.816, 5.0, 5.85], [6.099, 10.469, 8.073], [2.293, 7.867, 10.269], [6.217, 2.586, 6.197], [9.75, 4.507, 8.316], [2.591, 6.584, 12.659], [9.269, 3.171, 7.53], [0.504, 5.069, 7.448], [4.152, 6.164, 6.139], [0.719, 6.55, 5.286], [4.365, 9.499, 10.151], [3.755, 4.588, 6.369], [3.434, 2.729, 10.203], [2.544, 9.824, 8.444], [3.454, 4.271, 7.933], [0.509, 8.231, 12.146], [7.463, 6.754, 8.455], [5.134, 3.503, 12.082], [4.274, 0.848, 12.057], [3.888, 0.28, 6.449], [4.923, 3.544, 5.871], [3.274, 8.675, 9.289], [9.679, 10.195, 7.726], [3.665, 9.332, 16.925], [2.801, 2.386, 20.762], [0.076, 2.378, 20.957], [4.206, 7.627, 21.252], [2.834, 0.629, 22.713], [8.085, 0.629, 22.713], [0.119, 4.256, 16.981], [8.23, 8.026, 12.002], [0.069, 5.874, 20.961], [8.079, 4.128, 22.728], [1.583, 8.671, 15.234], [4.062, 4.277, 19.133], [6.242, 6.231, 18.051], [3.879, 5.883, 16.983], [9.452, 4.124, 21.252], [2.829, 4.126, 22.723], [0.395, 0.623, 22.772], [10.03, 6.973, 14.611], [2.793, 5.872, 20.765], [6.285, 4.587, 15.57], [8.043, 5.872, 20.767], [8.041, 5.726, 18.642], [8.052, 2.388, 20.767], [0.076, 9.372, 20.953], [6.447, 8.97, 18.068], [3.654, 7.634, 19.012], [1.543, 2.377, 22.344], [8.082, 7.625, 22.718], [1.738, 3.89, 18.136], [5.641, 7.632, 22.782], [5.08, 7.847, 17.228], [2.046, 0.002, 15.852], [1.023, 8.937, 17.943], [9.439, 4.209, 19.054], [4.205, 4.128, 21.252], [6.794, 2.38, 22.349], [5.322, 9.377, 20.96], [4.006, 0.638, 19.21], [9.298, 0.556, 19.227], [8.658, 5.104, 16.631], [8.958, 7.517, 18.964], [1.973, 0.908, 17.695], [9.067, 8.974, 16.544], [0.391, 7.626, 22.777], [5.363, 4.353, 17.395], [5.645, 0.628, 22.775], [9.457, 7.623, 21.249], [5.638, 4.128, 22.781], [8.281, 9.437, 18.414], [4.211, 0.63, 21.248], [2.83, 7.625, 22.72], [6.789, 5.877, 22.352], [5.326, 2.381, 20.959], [8.443, 2.295, 18.587], [5.319, 5.88, 20.966], [2.728, 9.574, 18.671], [2.8, 9.376, 20.764], [2.654, 5.768, 18.568], [0.301, 7.862, 16.401], [6.96, 3.718, 18.41], [1.542, 9.373, 22.344], [4.293, 2.747, 17.024], [8.052, 9.376, 20.765], [3.109, 2.336, 18.512], [0.388, 4.124, 22.778], [9.462, 0.624, 21.247], [6.792, 9.377, 22.346], [5.708, 7.633, 15.394], [0.924, 6.192, 17.454], [1.538, 5.872, 22.348], [7.739, 0.836, 17.34], [8.833, 1.027, 15.627], [2.823, 0.913, 14.405], [8.463, 5.128, 13.977], [0.229, 0.64, 15.054], [8.186, 2.82, 15.043], [8.4, 2.247, 11.512], [4.13, 5.702, 14.207], [7.727, 8.301, 14.563], [0.408, 4.532, 15.003], [1.305, 0.781, 12.796]]}, "structure_after_r2SCAN": {"cell_angstrom": [10.5, 10.5, 28.0], "elements": "O Si O O Si O O O O O O O Si Si O O Si Si O O Si O O O O O O Si Si O Si Si O Si Si Si O Si O O O Si Si O O O O O Si Si O O Si Si O O O O O O Si O O O O Si O O O O Si O O O O Hf O O Hf O O O O O O O Hf O O O O O O Hf O O O O Hf O O O Hf Hf O O Hf Hf O O O O O O O O Hf O Hf O Hf Hf O Hf O Hf O Hf O Hf Hf O Hf O O Hf O Hf Hf O O Hf O Hf O O O O Ba Ba La O La", "tags": "111010100010011100000100100111111011000101011111000100100001010010110010122222112211112221212122112212111122211111121222122221212111212122211211111111111", "positions_angstrom": [[2.078, 4.768, 10.293], [2.108, 7.744, 11.882], [10.04, 1.907, 16.995], [10.174, 3.996, 5.218], [8.058, 3.82, 15.179], [6.128, 1.006, 5.696], [5.829, 1.604, 10.279], [4.032, 7.667, 8.319], [0.287, 7.834, 7.534], [8.171, 8.088, 7.883], [7.956, 9.866, 14.369], [9.475, 1.37, 5.609], [5.433, 10.312, 6.59], [3.426, 4.238, 9.556], [9.781, 8.547, 9.883], [9.784, 10.307, 11.943], [9.619, 8.668, 8.284], [2.504, 10.096, 6.852], [2.319, 4.42, 5.596], [2.261, 8.677, 6.05], [0.765, 8.012, 5.989], [7.304, 4.268, 10.673], [1.303, 0.606, 6.479], [10.314, 9.224, 5.379], [6.83, 7.243, 9.89], [5.412, 8.695, 6.273], [7.575, 3.194, 5.52], [10.258, 5.067, 13.883], [4.425, 9.687, 11.727], [4.712, 5.077, 10.105], [6.73, 7.572, 11.444], [4.661, 2.167, 11.174], [10.163, 4.116, 9.847], [4.936, 7.294, 7.015], [5.923, 4.75, 11.158], [0.775, 4.142, 11.049], [6.409, 2.52, 7.822], [6.594, 1.3, 8.883], [6.242, 6.45, 7.462], [0.901, 2.665, 11.68], [8.523, 5.543, 8.442], [9.702, 8.791, 11.47], [10.264, 0.127, 6.263], [8.068, 1.106, 9.398], [0.218, 5.053, 12.323], [3.011, 9.123, 12.358], [6.11, 6.173, 12.113], [5.777, 8.788, 12.075], [9.132, 2.937, 5.926], [0.816, 5.0, 5.85], [6.099, 10.469, 8.073], [2.288, 7.842, 10.256], [6.217, 2.586, 6.197], [9.75, 4.507, 8.316], [2.686, 6.497, 12.61], [9.269, 3.171, 7.53], [0.504, 5.069, 7.448], [4.152, 6.164, 6.139], [0.719, 6.55, 5.286], [4.349, 9.496, 10.148], [3.755, 4.588, 6.369], [3.52, 2.7, 10.161], [2.544, 9.824, 8.444], [3.454, 4.271, 7.933], [0.527, 8.096, 12.157], [7.463, 6.754, 8.455], [5.166, 3.478, 12.074], [4.272, 0.815, 12.043], [3.888, 0.28, 6.449], [4.923, 3.544, 5.871], [3.266, 8.667, 9.284], [9.679, 10.195, 7.726], [3.896, 8.772, 16.81], [3.063, 1.827, 20.636], [0.337, 1.819, 20.831], [4.467, 7.068, 21.126], [3.095, 0.07, 22.587], [8.347, 0.071, 22.588], [0.35, 3.705, 16.88], [8.27, 7.962, 11.988], [0.331, 5.315, 20.835], [8.341, 3.57, 22.602], [1.804, 8.115, 15.215], [4.311, 3.716, 19.012], [6.482, 5.677, 17.93], [4.102, 5.318, 16.867], [9.714, 3.566, 21.126], [3.091, 3.567, 22.597], [0.656, 0.064, 22.646], [10.155, 6.5, 14.648], [3.054, 5.313, 20.639], [6.486, 4.044, 15.44], [8.304, 5.313, 20.641], [8.273, 5.175, 18.516], [8.314, 1.829, 20.641], [0.337, 8.814, 20.827], [6.702, 8.4, 17.92], [3.912, 7.071, 18.902], [1.804, 1.818, 22.219], [8.344, 7.066, 22.592], [1.994, 3.319, 17.987], [5.902, 7.073, 22.656], [5.297, 7.289, 17.14], [2.251, -0.498, 15.729], [1.24, 8.394, 17.941], [9.704, 3.668, 18.924], [4.467, 3.57, 21.126], [7.056, 1.821, 22.223], [5.583, 8.818, 20.834], [4.266, 0.085, 19.091], [9.558, 0.021, 19.109], [8.866, 4.534, 16.516], [9.206, 6.964, 18.806], [2.218, 0.356, 17.58], [9.328, 8.545, 16.465], [0.652, 7.067, 22.651], [5.603, 3.801, 17.256], [5.907, 0.07, 22.649], [9.719, 7.064, 21.123], [5.9, 3.57, 22.655], [8.515, 8.913, 18.313], [4.473, 0.072, 21.122], [3.092, 7.066, 22.594], [7.051, 5.319, 22.226], [5.588, 1.822, 20.833], [8.683, 1.753, 18.467], [5.58, 5.321, 20.84], [2.981, 9.032, 18.548], [3.061, 8.817, 20.638], [2.893, 5.2, 18.447], [0.524, 7.355, 16.396], [7.198, 3.184, 18.303], [1.803, 8.814, 22.218], [4.577, 2.163, 16.919], [8.313, 8.817, 20.639], [3.375, 1.78, 18.384], [0.649, 3.565, 22.652], [9.724, 0.066, 21.121], [7.054, 8.818, 22.22], [5.872, 7.079, 15.3], [1.16, 5.632, 17.371], [1.8, 5.314, 22.223], [7.927, 0.316, 17.27], [9.008, 0.455, 15.535], [2.973, 0.577, 14.39], [8.641, 4.632, 13.884], [0.42, 0.111, 14.969], [8.41, 2.275, 14.904], [8.501, 2.179, 11.442], [4.194, 5.399, 14.096], [7.923, 7.721, 14.551], [0.593, 4.053, 14.886], [1.394, 0.686, 12.762]]}, "run_times": ["melt and quench of 2 cells with the learned potential PET-MAD, 64 runs (153 atoms): 1,863 to 4,908 s each on 4 vCPUs (AMD EPYC, Intel Xeon).", "r²SCAN relaxation, 128 runs (153 atoms): 119 to 816 s each on 16 vCPUs (AMD EPYC, Intel Xeon).", "HSE06 single point, 4 runs (153 atoms): 329 to 444 s each on 16 vCPUs (AMD EPYC)."]}